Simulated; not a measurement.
{"formula": "Ce5YN6", "space_group": "C2/m", "property": "orbital make-up of the electronic states", "method": {"name": "r²SCAN, with Löwdin's projections of the states", "program": "our DFT code", "known_error": "In our tests on 61 crystals, our DFT code and VASP agreed within 0.05 eV on a centre and 1 point on a share nine times in ten, but another choice of orbitals often changes a share by 10 to 60% of itself, and typically moves a centre by 0.1 eV, or by 0.3 for an early metal's d and 0.7 for a metal's p."}, "notes": ["Our DFT code projects the states on free atoms' orbitals, made orthogonal by Löwdin's method, and our own script averages over energy, so counts and shares are approximate.", "A shell's centre is the mean energy of the middle 80% of its filled states, over all its element's atoms, and its marks are the means around their 10% and 90% points. Its count includes its share of the bonds, so a formally empty shell has one too.", "What a shell has below the lowest energy that is counted, as in the 2s bands of N, O and F, is left out, so its count can be short.", "Energies are from the Fermi level, and states are counted down to −12 eV. A shell may have gaps between its marks, so its centre is a mean and needn't be a level. Weight in a distant band can pull a mark far out, and the centre too.", "Densities of states are of both spins, and are converged to about 5%, except beside narrow peaks and in dips. Those at the Fermi level are averaged over about 0.1 eV, so beside a steep edge they take in its tail.", "The rest of the states lies in shells that aren't named, such as most elements' outer s, or in no orbital, as between the atoms. Most metals' empty p shells aren't projected on, so their neighbours' counts and shares take in part of that weight.", "The d shells of Ce and Y are wide enough to take in part of the neighbours' states, so their weight in the filled states and at the Fermi level can be too high.", "These states are calculated without spin–orbit coupling, which would split Ce 4f.", "The remaining notes are on the crystal's structure and ground state.", "r²SCAN leaves the 4f electron of trivalent Ce at the Fermi level, which can make an insulator a metal. A partly filled 4f shell has several states in r²SCAN, and a calculation can end in one that is up to 0.1 eV per atom above the lowest.", "r²SCAN can give a metal moments that are too large, or that the real one lacks, and can choose the wrong order."], "caution": "The crystal's structure or ground state is in some doubt; see the notes after the results.", "values": {"filled_shells": {"Ce 5d": {"electrons_per_atom": 1.6, "centre_eV": -2.85, "lower_mark_eV": -4.1, "upper_mark_eV": -0.6}, "Ce 4f": {"electrons_per_atom": 1.0, "centre_eV": -1.0, "lower_mark_eV": -3.1, "upper_mark_eV": -0.1}, "Y 4d": {"electrons_per_atom": 1.4, "centre_eV": -2.71, "lower_mark_eV": -3.9, "upper_mark_eV": -0.6}, "N 2p": {"electrons_per_atom": 3.9, "centre_eV": -2.92, "lower_mark_eV": -4.0, "upper_mark_eV": -2.0}}, "states_at_the_fermi_level_per_eV_per_atom": 0.87, "mean_states_per_eV_per_atom_in_ranges_from_the_fermi_level": {"−1.5 to 0 eV": 0.28, "−0.3 to 0 eV": 0.71, "0 to 0.3 eV": 0.71, "0 to 1.5 eV": 3.03}, "shares_at_the_fermi_level_percent": {"Ce 4f": 81, "Ce 5d": 15, "Y 4d": 2, "N 2p": 2, "the rest": 1}, "states_at_the_fermi_level_per_eV_per_atom_of_its_element": {"Ce 5d": 0.3, "Ce 4f": 1.69, "Y 4d": 0.24, "N 2p": 0.031}}, "structure": {"cell": {"a": 6.184, "b": 10.709, "c": 6.18, "beta": 109.48}, "sites": [["Ce", "2a", 0, 0, 0], ["Ce", "4g", 0, 0.3339, 0], ["Ce", "4h", 0, 0.1667, 0.5], ["Y", "2d", 0, 0.5, 0.5], ["N", "4i", 0.2542, 0, 0.749], ["N", "8j", 0.2469, 0.3353, 0.7469]], "relaxed_in": "r²SCAN", "starting_structure": "a calculated one from the Alexandria database"}, "ground_state": {"method": "r²SCAN", "program": "our DFT code", "energy_above_hull_meV_per_atom": 12, "magnetic_order": "ferromagnetic", "kind_of_order_is_decided_in_this_method": false}, "notes_on_the_results": {"notes": ["Within 1.5 eV of the Fermi level the density of states, per eV and atom and averaged over about 0.1 eV, is highest (5.81) at +0.95 eV. Within 1.5 eV of the Fermi level it is lowest (0.011) at −1.30 eV.", "The remaining notes are on the crystal's structure and ground state.", "The magnetic order is undecided, since the lowest states are too close to rank with confidence."]}, "run_times": {"this_property": ["Our DFT code, r²SCAN single point with density of states (12 atoms, 294 k-points, 1,859-point k-mesh for the density of states, spin-polarised): 3.4 min on 16 vCPUs (Intel Xeon)."]}}